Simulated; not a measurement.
{"film": "amorphous InGaZnO₄ (cooled at 270 K/ps)", "defect": "one added H", "method": "Plane-wave PAW DFT in VASP 6.6.1, with the potentials In_d, Ga_d_GW, Zn, O and H, at 450 eV, in a periodic amorphous cell of about 72 metal atoms, made self-consistent at the one k-point (¼, ¼, ¼). Each run begins with a rough one in PBEsol, which in a charged cell gives a BRMIX warning, as it starts from neutral atoms. Every run is a single point at a structure that r²SCAN relaxed in our DFT code, in a cell that a learned potential had quenched. A defect's structure is a minimum from a search about one site. It needn't be the lowest there, nor its charge the stable one. The cell has one defect for about 100 O, and a uniform background cancels any charge. Its O are matched to the perfect film's by the least movement, which also names any vacant site, and a distance from the defect is from the nearest of that site and its H. r²SCAN and LAK are meta-GGAs, and HSE06 is a screened hybrid. A hyperfine coupling, as ESR or ENDOR sees it, is between the cell's one unpaired electron and a nucleus, with the atoms at rest, scalar relativity and no spin–orbit coupling. It has an isotropic (Fermi contact) part and a dipolar one, and its principal values include both. The core's polarisation is included for O, and left out for the metals. The nuclear g-factors are 5.586 for ¹H, −0.758 for ¹⁷O, 1.231 for ¹¹⁵In, 1.344 for ⁶⁹Ga and 0.350 for ⁶⁷Zn, from PySCF's table. An atom's spin is that within its own sphere, so the atoms' spins add up to less than one, and H's small sphere holds only about 37% of a neutral H atom's. The spread is the share of the atoms over which the spin lies, by the participation ratio of their spins' sizes. The pattern's standard deviation is that in field of all the ESR lines together, resolved splittings included, from the couplings of all the cell's In, Ga and H, taken as those isotopes, over all directions, at a g of 2 and in a much greater field. It isn't one line's width, and where one nucleus gives most of it, ESR may see separate lines. In, Ga and Zn count as bonded to O within 2.65, 2.35 and 2.5 Å, and to H within 2.45, 2.2 and 2.25, and H to O within 1.3.", "film's_making": "The film is modelled by 8 cubic, periodic and stoichiometric cells of 168 atoms, with no surface and no hydrogen of their own. A learned potential cooled each from a melt, at 270 K/ps from 1,900 to 700 K, at no pressure. r²SCAN relaxed the cells to zero pressure, though a cube keeps a shear stress of about 1 GPa, and aged them: it put a vacancy (neutral, and +2) or a proton at each O, or a hydride beside each metal atom, relaxed, undid that and relaxed again, and kept any form that was over 0.04 eV lower with no O–O or metal–metal bond. A wider search can still find lower ones. A sputtered or ALD film isn't made so, and its structure may differ.", "known_errors": "Such a form is almost never the stable one, and many sites have none. Of about 2,100, 99% lay over the mean of the two neighbouring charges in HSE06, and a neutral H atom by 1.7 to 3.2 eV. In eight small radicals in r²SCAN, each element's largest principal values were on average within 3% of those of PySCF with all electrons. In another, whose spin lies in a p orbital of O, r²SCAN's isotropic part there was 50% too large, and HSE06's 4%. At a Zn with spin in its d shell, the core's term that is left out can exceed the isotropic coupling. In six defects' cells in r²SCAN, four k-points moved the largest isotropic coupling by at most 3%, though in three the gap closed, so a larger cell, which wasn't tried, might not hold the electron so. LAK's and HSE06's values are at r²SCAN's structure, and would differ at their own. No second code has repeated a film.", "lab_check": "Against the largest principal values at ten nuclei, of interstitial Zn in ZnSe, H in CaF₂, muonium in MgO and the radicals ZnH, GaO and InO, HSE06's median miss was 5%, with eight within 30%, which passes our bars of 15% and three quarters. r²SCAN's was 5%, and LAK's 6%. But the only Ga and In among them, in GaO and InO, were 46 and 68% too small in HSE06, 30 and 44% in r²SCAN, and 10 and 12% in LAK. We found no measured coupling of a vacancy, or in a film.", "series": "Hyperfine couplings: added H atoms in amorphous InGaZnO₄ (cooled at 270 K/ps)", "cell": {"name": "cell 2, site 153", "atoms_with_no_defect": "In24 Ga24 Zn24 O96", "side_Å": 13.05, "film's_density_g/cm³": 5.75}, "charge": "0", "hydrogen_is": "H on metal", "about_this_form": ["This form is a minimum in r²SCAN, but not in HSE06. Relaxing it in HSE06 in our DFT code led to another structure, with a move of 1.8 Å and a formation energy about 1.9 eV lower, whose highest electron lies in the conduction band. All values here, HSE06's included, are at r²SCAN's structure."], "electrons": "one fewer than O²⁻, OH⁻, H⁻ and H₂ need, as with a neutral H atom or a hole on O", "energy_over_the_mean_of_the_two_neighbouring_charges'_forms_(at_−1,_the_one_that_was_searched_as_H⁻_on_metal)_in_HSE06_in_dft,_which_is_positive_if_this_form_is_never_the_stable_one_eV": 2.54, "spin's_spread": {"r²SCAN": 0.066, "LAK": 0.067, "HSE06": 0.051}, "atom_with_the_most_spin_in_its_sphere": {"r²SCAN": "H 168", "LAK": "H 168", "HSE06": "H 168"}, "nuclei,_which_are_any_H_and_the_atoms_with_the_most_spin_or_contact_density": [{"nucleus": "¹H of atom 168", "neighbours_(and_how_many_O_each_metal_has)": "Zn at 1.71 Å (3 O), Zn at 1.85 Å (4 O); nearest O at 2.50 and 2.57 Å", "spin_in_s,_p_and_d": {"r²SCAN": "0.164 0.001 0.000", "LAK": "0.159 0.001 0.000", "HSE06": "0.204 0.000 0.000"}, "isotropic_coupling_MHz": {"r²SCAN": 633, "LAK": 612, "HSE06": 777}, "principal_values_MHz": {"r²SCAN": [631, 633, 637], "LAK": [609, 611, 615], "HSE06": [773, 776, 780]}}, {"nucleus": "¹⁷O of atom 129", "neighbours_(and_how_many_O_each_metal_has)": "Zn at 1.87 Å (4 O), Zn at 1.93 Å (4 O), In at 2.09 Å (6 O)", "from_the_defect_Å": 2.57, "in_the_perfect_film": "Zn at 1.85 Å (4 O), Zn at 1.92 Å (4 O), In at 2.08 Å (6 O)", "moved_from_there_Å": 0.1, "spin_in_s,_p_and_d": {"r²SCAN": "0.002 0.099 0.000", "LAK": "0.003 0.107 0.000", "HSE06": "0.003 0.106 0.000"}, "isotropic_coupling_MHz": {"r²SCAN": -18.4, "HSE06": -14.3}, "principal_values_MHz": {"r²SCAN": [0.4, 0.7, -56.2], "LAK": [-3.9, -4.3, -61.3], "HSE06": [5.9, 6.1, -55.0]}}, {"nucleus": "⁶⁷Zn of atom 65", "neighbours": "O at 1.91, 1.95 and 1.96 Å; H at 1.71 Å; nearest metal Zn at 2.81 Å", "from_the_defect_Å": 1.71, "in_the_perfect_film": "O at 1.97, 1.98, 1.99 and 2.02 Å; nearest metal Zn at 2.80 Å", "moved_from_there_Å": 0.31, "spin_in_s,_p_and_d": {"r²SCAN": "0.001 0.027 0.047", "LAK": "0.001 0.026 0.048", "HSE06": "0.002 0.033 0.044"}, "isotropic_coupling_MHz": {"r²SCAN": 1.1, "LAK": 0.1, "HSE06": 0.3}, "principal_values_MHz": {"r²SCAN": [-5.5, -12.2, 21.0], "LAK": [-6.4, -13.2, 20.1], "HSE06": [-7.6, -13.6, 22.1]}}, {"nucleus": "⁶⁷Zn of atom 54", "neighbours": "O at 1.87, 1.87, 2.07 and 2.08 Å; H at 1.85 Å; nearest metal Zn at 2.81 Å", "from_the_defect_Å": 1.85, "in_the_perfect_film": "O at 1.85, 1.86, 2.08 and 2.09 Å; nearest metal In at 2.97 Å", "moved_from_there_Å": 0.17, "spin_in_s,_p_and_d": {"r²SCAN": "-0.011 -0.008 0.097", "LAK": "-0.012 -0.009 0.106", "HSE06": "-0.014 -0.008 0.087"}, "isotropic_coupling_MHz": {"r²SCAN": -49.1, "LAK": -47.3, "HSE06": -61.2}, "principal_values_MHz": {"r²SCAN": [-34.3, -43.5, -69.6], "LAK": [-31.9, -40.4, -69.5], "HSE06": [-46.2, -57.5, -79.9]}}, {"nucleus": "¹⁷O of atom 153", "neighbours_(and_how_many_O_each_metal_has)": "Ga at 1.89 Å (4 O), Zn at 1.95 Å (3 O), Zn at 2.08 Å (4 O), In at 2.20 Å (6 O)", "from_the_defect_Å": 2.5, "in_the_perfect_film": "Ga at 1.88 Å (4 O), Zn at 1.98 Å (4 O), Zn at 2.09 Å (4 O), In at 2.29 Å (6 O)", "moved_from_there_Å": 0.27, "spin_in_s,_p_and_d": {"r²SCAN": "0.001 0.051 0.000", "LAK": "0.001 0.048 0.000", "HSE06": "0.002 0.062 0.000"}, "isotropic_coupling_MHz": {"r²SCAN": -10.5, "HSE06": -12.5}, "principal_values_MHz": {"r²SCAN": [-0.3, -0.4, -30.7], "LAK": [-2.5, -2.6, -29.7], "HSE06": [-0.1, -0.2, -37.2]}}, {"nucleus": "¹¹⁵In of atom 23", "neighbours": "O at 2.09, 2.12, 2.14, 2.25, 2.31 and 2.40 Å; nearest metal Zn at 2.99 Å", "from_the_defect_Å": 2.75, "in_the_perfect_film": "O at 2.08, 2.11, 2.16, 2.25, 2.30 and 2.35 Å; nearest metal Zn at 2.98 Å", "moved_from_there_Å": 0.1, "spin_in_s,_p_and_d": {"r²SCAN": "-0.002 -0.002 0.000", "LAK": "-0.003 -0.003 -0.001", "HSE06": "-0.002 -0.002 -0.001"}, "isotropic_coupling_MHz": {"r²SCAN": -56.2, "LAK": -65.7, "HSE06": -59.9}, "principal_values_MHz": {"r²SCAN": [-54.9, -56.5, -57.3], "LAK": [-64.1, -66.4, -66.6], "HSE06": [-58.2, -60.3, -61.1]}}, {"nucleus": "¹¹⁵In of atom 5", "neighbours": "O at 2.07, 2.15, 2.15, 2.20, 2.23 and 2.31 Å; nearest metal Ga at 2.99 Å", "from_the_defect_Å": 4.33, "in_the_perfect_film": "O at 2.07, 2.12, 2.16, 2.24, 2.29 and 2.32 Å; nearest metal Ga at 2.97 Å", "moved_from_there_Å": 0.17, "spin_in_s,_p_and_d": {"r²SCAN": "-0.001 0.000 0.001", "LAK": "-0.001 0.000 0.001", "HSE06": "-0.001 0.001 0.001"}, "isotropic_coupling_MHz": {"r²SCAN": -23.7, "LAK": -21.0, "HSE06": -27.2}, "principal_values_MHz": {"r²SCAN": [-20.4, -25.1, -25.6], "LAK": [-17.8, -22.3, -23.0], "HSE06": [-23.4, -29.0, -29.3]}}, {"nucleus": "¹¹⁵In of atom 12", "neighbours": "O at 2.02, 2.09, 2.11, 2.17 and 2.22 Å; nearest metal Zn at 3.04 Å", "from_the_defect_Å": 4.54, "in_the_perfect_film": "O at 2.02, 2.10, 2.11, 2.18 and 2.24 Å; nearest metal Zn at 3.00 Å", "moved_from_there_Å": 0.06, "spin_in_s,_p_and_d": {"r²SCAN": "-0.001 0.000 0.001", "LAK": "-0.001 0.000 0.001", "HSE06": "-0.001 0.000 0.001"}, "isotropic_coupling_MHz": {"r²SCAN": -32.7, "LAK": -34.7, "HSE06": -30.0}, "principal_values_MHz": {"r²SCAN": [-30.7, -33.2, -34.2], "LAK": [-32.8, -35.1, -36.2], "HSE06": [-28.0, -30.7, -31.4]}}], "ESR_pattern's_standard_deviation_mT": {"whole": {"r²SCAN": 13.5, "LAK": 13.6, "HSE06": 15.8}, "without_the_nucleus_that_adds_most": {"r²SCAN": 7.3, "LAK": 8.1, "HSE06": 7.6}}, "run_times": ["r²SCAN single point with spin, and hyperfine couplings, in VASP (169 atoms): 2,279 s on 16 vCPUs (AMD EPYC).", "LAK single point with spin, and hyperfine couplings, in VASP (169 atoms): 2,133 s on 16 vCPUs (AMD EPYC).", "HSE06 single point with spin, and hyperfine couplings, in VASP (169 atoms): 4,834 s on 32 vCPUs (AMD EPYC)."]}